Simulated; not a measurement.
{"material": "MoTeSe on HfSe₂", "family": "stacked monolayers of transition-metal dichalcogenides", "design": {"first": "HfSe2", "second": "MoTeSe"}, "what": "The band offsets of one monolayer on another. The barrier for an electron is the second sheet's conduction edge less the first's, and for a hole the first's valence edge less the second's. Where a sheet's two faces are of different elements, the one named last faces the other sheet. A polar sheet's free structure may be given either way up. No sheet's stability was tested. Structures are Cartesian, in Å.", "method": "Each free sheet is relaxed in r²SCAN+rVV10 within its structure type, after a rough relaxation in PBEsol. Its band edges against the vacuum are HSE06's, with r²SCAN's shift by spin–orbit coupling. A slightly strained common cell, relaxed in r²SCAN+rVV10, adds the dipole that joining makes. It stands for a twisted or incommensurate stack, on which the spacing and binding depend. The sheets' mixing of states and screening of each other are left out, as are excitons, and an alloy is one ordered cell. All is in VASP, without spin polarisation.", "check_against_measurements": {"summary": "Five measured barriers for electrons, all between dichalcogenides of Mo, W or Pt, were missed by 0.07 eV on average, and the difference between two that share a sheet by 0.13 eV, against 0.29 for predicting no change. Three are differences of excitons' energies that neglect their binding, so are probably too small (Baranowski 2017, Catanzaro 2023, Zhao 2024), one is converted from a valence offset (Li 2021, with Goryca 2019's gaps), and the only one from tunnelling spectra was missed by 0.26 eV (Zhang 2025). No polar sheet, no sheet of Zr, Hf or Pd, and no gap or binding energy was checked.", "properties": {"barrier for electrons": {"bar": "missed, with only five measured junctions and four independent changes, where it asks for six of each (their error in a change was 0.13 eV, against 0.29 for predicting none)", "least_change_taken_as_resolved": "0.3 eV"}}, "failed": {"barrier for holes": "an error in a change of 1.12 eV, against a bar of 0.35 and 1.07 for predicting no change, mostly through three doubtful measurements among nine"}}, "caution": "Some of these results are doubtful; see the notes after them.", "first": {"name": "HfSe2", "formula": "HfSe2", "structure_type": "octahedra, like CdI₂", "edges_against_the_facing_vacuum_eV": {"r2SCAN": {"valence": -5.887, "conduction": -4.928}, "HSE06": {"valence": -6.115, "conduction": -4.794}, "HSE06_with_spin_orbit_shift": {"valence": -5.924, "conduction": -4.792}}, "edges_in_this_cell's_zone": ["Γ", "M"], "gap_eV": 1.132, "least_direct_gap_eV": 2.052, "vacuum_rise_from_far_to_facing_side_eV": -0.0, "before_relaxing": {"symbols": ["Se", "Hf", "Se"], "cell": [[3.861, 0.0, 0.0], [-1.9305, 3.343724, 0.0], [0.0, 0.0, 17.046895]], "positions": [[-0.0, 2.229149, 7.0], [0.0, 0.0, 8.523448], [1.9305, 1.114575, 10.046895]]}, "relaxed": {"symbols": ["Se", "Hf", "Se"], "cell": [[3.752469, 0.0, 0.0], [-1.876235, 3.249734, 0.0], [0.0, 0.0, 17.114778]], "positions": [[-0.0, 2.166489, 7.0], [-0.0, 0.0, 8.557389], [1.876235, 1.083245, 10.114778]]}}, "second": {"name": "MoTeSe", "formula": "MoTeSe", "structure_type": "trigonal prisms, like MoS₂", "edges_against_the_facing_vacuum_eV": {"r2SCAN": {"valence": -5.721, "conduction": -4.343}, "HSE06": {"valence": -5.924, "conduction": -4.208}, "HSE06_with_spin_orbit_shift": {"valence": -5.808, "conduction": -4.215}}, "edges_in_this_cell's_zone": ["K", "K"], "gap_eV": 1.592, "least_direct_gap_eV": 1.592, "vacuum_rise_from_far_to_facing_side_eV": 0.82, "before_relaxing": {"symbols": ["Se", "Mo", "Te"], "cell": [[3.3536, 0.0, 0.0], [-1.6768, 2.904303, 0.0], [0.0, 0.0, 17.613473]], "positions": [[-0.0, 1.936202, 7.0], [0.0, 0.0, 8.674731], [-0.0, 1.936202, 10.613473]]}, "relaxed": {"symbols": ["Se", "Mo", "Te"], "cell": [[3.423682, 0.0, 0.0], [-1.711841, 2.964995, 0.0], [0.0, 0.0, 17.458476]], "positions": [[-0.0, 1.976664, 7.0], [-0.0, 0.0, 8.606471], [-0.0, 1.976664, 10.458476]]}}, "alignment": "type II, with electrons in HfSe₂ and holes in MoTeSe, 1.04 eV apart", "barriers_from_first_into_second_eV": {"electron": 0.553, "hole": -0.093}, "stack": {"principal_strains": [[0.0174, 0.0174], [-0.0166, -0.0166]], "spacing_A": 3.481, "rigid_binding_meV_per_A2": 15.48, "rise_of_second_sheet_by_the_dipole_eV": -0.023, "before_relaxing": {"symbols": ["Se", "Hf", "Se", "Se", "Hf", "Se", "Se", "Hf", "Se", "Se", "Hf", "Se", "Se", "Hf", "Se", "Se", "Hf", "Se", "Se", "Hf", "Se", "Se", "Mo", "Te", "Se", "Mo", "Te", "Se", "Mo", "Te", "Se", "Mo", "Te", "Se", "Mo", "Te", "Se", "Mo", "Te", "Se", "Mo", "Te", "Se", "Mo", "Te", "Se", "Mo", "Te"], "cell": [[10.101028, 0.0, 0.0], [5.050514, 8.747747, 0.0], [0.0, 0.0, 23.849254]], "positions": [[10.101028, 5.831831, 7.0], [8.658024, 7.498069, 8.557389], [7.936522, 5.415271, 10.114778], [3.60751, 4.582153, 7.0], [12.265534, 6.248391, 8.557389], [11.544032, 4.165593, 10.114778], [7.21502, 3.332475, 7.0], [5.772016, 4.998713, 8.557389], [5.050514, 2.915915, 10.114778], [10.82253, 2.082797, 7.0], [9.379526, 3.749034, 8.557389], [8.658024, 1.666237, 10.114778], [4.329012, 0.833119, 7.0], [2.886008, 2.499356, 8.557389], [2.164506, 0.416559, 10.114778], [12.987036, 8.331188, 7.0], [6.493518, 1.249678, 8.557389], [10.82253, 7.914628, 10.114778], [6.493518, 7.08151, 7.0], [0.0, 0.0, 8.557389], [4.329012, 6.664949, 10.114778], [5.360515, 5.029859, 13.390778], [3.677009, 6.001831, 14.997249], [5.360515, 5.029859, 16.849254], [8.727524, 5.029859, 13.390778], [7.044019, 6.001831, 14.997249], [8.727524, 5.029859, 16.849254], [12.094534, 5.029859, 13.390778], [10.411028, 6.001831, 14.997249], [12.094534, 5.029859, 16.849254], [3.67701, 2.113943, 13.390778], [1.993505, 3.085916, 14.997249], [3.67701, 2.113943, 16.849254], [7.044019, 2.113943, 13.390778], [5.360514, 3.085916, 14.997249], [7.044019, 2.113943, 16.849254], [10.411029, 2.113943, 13.390778], [8.727524, 3.085916, 14.997249], [10.411029, 2.113943, 16.849254], [7.044019, 7.945775, 13.390778], [0.31, 0.17, 14.997249], [7.044019, 7.945775, 16.849254], [10.411029, 7.945775, 13.390778], [3.677009, 0.17, 14.997249], [10.411029, 7.945775, 16.849254], [13.778038, 7.945775, 13.390778], [7.044019, 0.17, 14.997249], [13.778038, 7.945775, 16.849254]]}, "relaxed": {"symbols": ["Se", "Hf", "Se", "Se", "Hf", "Se", "Se", "Hf", "Se", "Se", "Hf", "Se", "Se", "Hf", "Se", "Se", "Hf", "Se", "Se", "Hf", "Se", "Se", "Mo", "Te", "Se", "Mo", "Te", "Se", "Mo", "Te", "Se", "Mo", "Te", "Se", "Mo", "Te", "Se", "Mo", "Te", "Se", "Mo", "Te", "Se", "Mo", "Te", "Se", "Mo", "Te"], "cell": [[10.101028, 0.0, 0.0], [5.050514, 8.747747, 0.0], [0.0, 0.0, 24.045843]], "positions": [[10.100795, 5.831045, 7.00074], [8.656985, 7.497573, 8.531438], [7.931765, 5.418035, 10.057442], [3.607958, 4.582417, 7.000372], [12.266944, 6.248965, 8.531427], [11.54107, 4.161031, 10.059521], [7.215202, 3.330801, 7.000255], [5.772039, 4.998006, 8.531699], [5.052558, 2.916538, 10.064674], [10.821971, 2.082021, 7.0], [9.380026, 3.747671, 8.532477], [8.658723, 1.665377, 10.065508], [4.327974, 0.834142, 7.000758], [2.885669, 2.499792, 8.532411], [2.165073, 0.420741, 10.062592], [12.988935, 8.331623, 7.000573], [6.493152, 1.25049, 8.532126], [10.826464, 7.913987, 10.051428], [6.493046, 7.082497, 7.000531], [0.000164, 0.000171, 8.534542], [4.329381, 6.662731, 10.063982], [5.361861, 5.028856, 13.536635], [3.679356, 6.003806, 15.16764], [5.360471, 5.029565, 17.044071], [8.732808, 5.027541, 13.547338], [7.044122, 5.999381, 15.168575], [8.727349, 5.028924, 17.045119], [12.098378, 5.035077, 13.545317], [10.412263, 6.001352, 15.172372], [12.095502, 5.029793, 17.044881], [3.674992, 2.113253, 13.538496], [1.993539, 3.086658, 15.166791], [3.676579, 2.114493, 17.044128], [7.041394, 2.114988, 13.537976], [5.359255, 3.086015, 15.16645], [7.043661, 2.11433, 17.043937], [10.413479, 2.114628, 13.536197], [8.728013, 3.083572, 15.167048], [10.411143, 2.113706, 17.043206], [7.043409, 7.940094, 13.541849], [0.309788, 0.170367, 15.165631], [7.043114, 7.945497, 17.044225], [10.407069, 7.946361, 13.553804], [3.673577, 0.170665, 15.169886], [10.410702, 7.946412, 17.045843], [13.775709, 7.948984, 13.539346], [7.043679, 0.171884, 15.169016], [13.778376, 7.946314, 17.043856]]}}, "notes_on_the_results": {"warnings": ["One barrier is too near zero for this method to settle the type of alignment."]}, "run_times": ["r²SCAN+rVV10 relaxation of a free sheet in VASP, on 9×9 k-points, 2 runs (3 atoms): 276 to 416 s each on 16 vCPUs (AMD EPYC, Intel Xeon).", "r²SCAN and HSE06 bands of a free sheet in VASP, on 12×12 k-points (3 atoms): 106 s on 16 vCPUs (Intel Xeon).", "r²SCAN bands of a free sheet with spin–orbit coupling in VASP, on 24×24 k-points (3 atoms): 241 s on 16 vCPUs (AMD EPYC).", "r²SCAN and HSE06 bands of a free sheet in VASP, on 18×18 k-points (3 atoms): 312 s on 16 vCPUs (Intel Xeon).", "r²SCAN bands of a free sheet with spin–orbit coupling in VASP, on 36×36 k-points (3 atoms): 416 s on 16 vCPUs (Intel Xeon).", "r²SCAN+rVV10 search for the stack's spacing in VASP, on 2×2 k-points (48 atoms): 1,460 s on 16 vCPUs (Intel Xeon).", "r²SCAN+rVV10 relaxation of the stack in VASP, on 2×2 k-points (48 atoms): 1,065 s on 16 vCPUs (AMD EPYC).", "r²SCAN+rVV10 energy and dipole of the stack in VASP, on 2×2 k-points (48 atoms): 468 s on 16 vCPUs (AMD EPYC).", "r²SCAN+rVV10 energy and dipole of the stack's lower sheet in VASP, on 2×2 k-points (21 atoms): 368 s on 16 vCPUs (AMD EPYC).", "r²SCAN+rVV10 energy and dipole of the stack's upper sheet in VASP, on 2×2 k-points (27 atoms): 408 s on 16 vCPUs (Intel Xeon)."]}